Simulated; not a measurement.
{"formula": "Sb2S3", "space_group": "Pnma", "property": "band gap", "method": {"name": "HSE06, without phonons or spin–orbit coupling, but for the values that name the coupling", "program": "our DFT code", "known_error": "In our tests on 150 semiconductors to which it gave 1 to 4 eV, HSE06 missed the measured gap by 0.3 eV on average, and was up to about 1 eV too narrow in ionic ones."}, "notes": ["The change that spin–orbit coupling makes to the gap is from HSE06 made self-consistent with it.", "In our tests on 16 gaps under 4 eV, HSE06 with the coupling was 0.2 eV narrower than measured on average, and it can be 1 eV narrower in an ionic crystal.", "Coordinates of k are in the reciprocal axes of the conventional cell."], "caution": "The crystal's structure or ground state is in some doubt; see the notes after the results.", "structure": {"cell": {"a": 11.479, "b": 3.842, "c": 11.214}, "sites": [["Sb", "4c", 0.0289, 0.25, 0.1732], ["Sb", "4c", 0.3526, 0.25, 0.965], ["S", "4c", 0.0496, 0.25, 0.6223], ["S", "4c", 0.2046, 0.25, 0.3091], ["S", "4c", 0.376, 0.25, 0.5608]], "relaxed_in": "r²SCAN+rVV10", "starting_structure": "a calculated one from the Materials Project"}, "values": {"band_gap_eV": 1.82, "gap_type": "indirect", "valence_top_at": "Γ", "conduction_bottom_at": "zone-boundary point k = (0, 0, 0.5)", "least_direct_gap_eV": 1.97, "least_direct_gap_at": "Γ", "band_gap_with_spin_orbit_eV": 1.77, "least_direct_gap_with_spin_orbit_eV": 1.83}, "measured": ["The measured band gap is 1.7 eV, at an unstated temperature, from the onset of absorption, on a thin single-crystal flake, taken here to be of the form with space group Pnma (Yang et al., Nature Communications, 2019).", "A measured gap includes the effects of vibrations and of spin–orbit coupling, which usually narrow it, and an optical one is lower again by the exciton's binding. Where the gap is indirect, a value that isn't said to be direct or indirect may be the lowest direct gap.", "Measured: band gap 1.7 eV (antimonite).", "Measured: smallest direct gap 1.72 eV (single crystal, direct, optical absorption).", "Measured: smallest direct gap 1.72 eV (single crystal, optical absorption)."], "ground_state": {"method": "r²SCAN+rVV10", "program": "our DFT code", "energy_above_hull_meV_per_atom": 0, "band_gap_eV": 1.47, "band_gap_with_spin_orbit_eV": 1.42, "magnetic_order": "none"}, "notes_on_the_results": {"notes": ["At their nearest, the two edges' k-points lie 0.28 Å⁻¹ apart.", "The remaining notes are on the crystal's structure and ground state.", "The crystal's relaxation began in space group Pmn2_1 with 20 atoms in the primitive cell, and ended within 0.03 Å of the higher symmetry of space group Pnma.", "Only estimates put some other structures of this formula higher, so one may still be lower. They rest partly on a stored DFT result in ABINIT's r²SCAN, shifted by a fit to the scale of our DFT code's r²SCAN+rVV10, and partly on a structure that a learned potential relaxed, and DFT didn't."]}, "run_times": {"this_property": ["Our DFT code, HSE06 single point with band energies (20 atoms, 32 k-points, bands at 1 k-point): 65 s on 32 vCPUs (AMD EPYC).", "Our DFT code, HSE06 single point with band energies (20 atoms, 6 k-points, bands at 2 k-points): 69 s on 16 vCPUs (AMD EPYC).", "Our DFT code, HSE06+SOC single point with band energies (20 atoms, 6 k-points, bands at 2 k-points): 2.3 min on 32 vCPUs (AMD EPYC).", "Together these used 2.1 vCPU-hours."]}}